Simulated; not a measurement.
{"material": "amorphous Hf₀.₇Sn₀.₃O₁.₇₁N₀.₁₉ on 4H-SiC", "family": "amorphous insulators on GaN and silicon carbide", "design": {"channel": "4H-SiC", "host": "Hf", "guest": "Sn", "share": 0.3, "nitrogen": 0.1}, "what": "one periodic stack of amorphous Hf₀.₇Sn₀.₃O₁.₇₁N₀.₁₉ and 4H-SiC(0001), with two interfaces", "formula": "Hf23Sn10C120H24N8O66Si120", "method": "Quenched from the melt with the learned potential PET-MAD, and partly relaxed in r²SCAN with the channel's inner planes held. The barriers use this stack's line-up, HSE06 edges for the channel, and dielectric-dependent PBE0 edges for the vibrating glass. The channel is two mirrored halves, whose backs are capped with hydrogen and face each other across a gap.", "check_against_measurements": {"summary": "Barriers for holes were compared with 18 photoemission values from three groups, mostly of simple oxides on GaN. A change of insulator within one group's values was 0.63 eV off, against 1.03 eV for predicting no change, but among the metal oxides alone it was hardly better than predicting no change. Barriers for electrons failed the same check (1.6 eV off, no better than no change), and oxynitrides, the interface's own dipole and the other properties are unchecked.", "properties": {"barrier for holes": {"bar": "missed, with an error in a change of 0.63 eV, where 0.5 was allowed and predicting no change gives 1.03", "least_change_taken_as_resolved": "0.65 eV"}}, "failed": {"barrier for electrons": "an error in a change of 1.63 eV, against a bar of 0.50 and 1.60 for predicting no change"}}, "known_limit": "Against 12 measured cases on GaN and SiC, ten of this method's conduction edges were within about 0.8 eV, as often high as low. MgO's was about 3 eV too low, and that of an oxide of Al and Ti 1.5 eV too high. So a change in the barrier for electrons between insulators was no better than predicting none.", "caveats": ["By our own rule, a cell is partly crystallised if its cations' strongest Bragg peak is over half a perfect crystal's. Glassy ones have 0.15 to 0.4 of it, and some lie between.", "The hybrid's gaps of these glasses can miss those of real films by about 2 eV either way. Silica's is 9.9 eV against a measured 8.9 (Afanas'ev and Stesmans, 2000), and MgO's barriers on GaN are 2.3 eV for holes and 0.1 for electrons, against a measured 1.2 and 2.8 (Supardan and colleagues, 2019)."], "against_photoemission": "This very pair wasn't compared. In the check's HfO₂ on 4H-SiC, the insulator's conduction edge over the channel's valence edge is 0.23 eV above one group's measured value, and the barrier for holes is 0.57 eV above one group's measured value. Nitrogen moves the valence edge, and this design may miss by another amount.", "quench_ps": 13.8, "partly_crystallised": false, "strongest_bragg_peak_of_the_cations": 0.25, "barriers_ev": {"electrons": -0.14, "holes": 1.392}, "r2scan_gap_at_one_k_point_ev": 0.003, "largest_force_left_ev_angstrom": 0.089, "structure_from_learned_potential": {"lattice_angstrom": [[9.228, 5.328, 0.0], [-9.228, 5.328, 0.0], [0.0, 0.0, 43.431]], "sites_fractional": [["Si", 0.9931, 0.5023, 0.6325], ["Si", 0.1642, 0.8345, 0.6306], ["Si", 0.9962, 0.0027, 0.6316], ["Si", 0.1629, 0.3366, 0.6315], ["Si", 0.3277, 0.6669, 0.6319], ["Si", 0.3281, 0.1704, 0.6311], ["Si", 0.497, 0.5016, 0.6318], ["Si", 0.6653, 0.8357, 0.632], ["Si", 0.4958, 0.0026, 0.6297], ["Si", 0.6631, 0.3376, 0.6311], ["Si", 0.8302, 0.6709, 0.6332], ["Si", 0.8297, 0.1676, 0.6304], ["C", 0.1626, 0.6671, 0.6163], ["C", 0.33, 0.0038, 0.6159], ["C", 0.1626, 0.1693, 0.6166], ["C", 0.3307, 0.5015, 0.6168], ["C", 0.497, 0.8343, 0.6173], ["C", 0.4962, 0.3345, 0.6165], ["C", 0.6641, 0.6684, 0.6171], ["C", 0.8308, 0.0012, 0.616], ["C", 0.6636, 0.1702, 0.616], ["C", 0.8289, 0.5039, 0.6171], ["C", 0.9966, 0.8355, 0.6172], ["C", 0.9971, 0.3362, 0.6167], ["Si", 0.1658, 0.6664, 0.5734], ["Si", 0.3327, 0.0009, 0.5729], ["Si", 0.1658, 0.167, 0.5733], ["Si", 0.3328, 0.5002, 0.5735], ["Si", 0.4995, 0.8331, 0.5736], ["Si", 0.4994, 0.3334, 0.5733], ["Si", 0.6665, 0.6669, 0.5737], ["Si", 0.833, 0.9999, 0.5732], ["Si", 0.6663, 0.1676, 0.573], ["Si", 0.8327, 0.501, 0.5736], ["Si", 0.9989, 0.8333, 0.5736], ["Si", 0.9998, 0.3341, 0.5735], ["C", 0.1667, 0.5, 0.5586], ["C", 0.3333, 0.8333, 0.5586], ["C", 0.1667, 1.0, 0.5586], ["C", 0.3333, 0.3333, 0.5586], ["C", 0.5, 0.6667, 0.5586], ["C", 0.5, 0.1667, 0.5586], ["C", 0.6667, 0.5, 0.5586], ["C", 0.8333, 0.8333, 0.5586], ["C", 0.6667, 1.0, 0.5586], ["C", 0.8333, 0.3333, 0.5586], ["C", 0.0, 0.6667, 0.5586], ["C", 0.0, 0.1667, 0.5586], ["Si", 0.1667, 0.5, 0.515], ["Si", 0.3333, 0.8333, 0.515], ["Si", 0.1667, 1.0, 0.515], ["Si", 0.3333, 0.3333, 0.515], ["Si", 0.5, 0.6667, 0.515], ["Si", 0.5, 0.1667, 0.515], ["Si", 0.6667, 0.5, 0.515], ["Si", 0.8333, 0.8333, 0.515], ["Si", 0.6667, 1.0, 0.515], ["Si", 0.8333, 0.3333, 0.515], ["Si", 0.0, 0.6667, 0.515], ["Si", 0.0, 0.1667, 0.515], ["C", 0.1667, 0.6667, 0.5005], ["C", 0.3333, 0.0, 0.5005], ["C", 0.1667, 0.1667, 0.5005], ["C", 0.3333, 0.5, 0.5005], ["C", 0.5, 0.8333, 0.5005], ["C", 0.5, 0.3333, 0.5005], ["C", 0.6667, 0.6667, 0.5005], ["C", 0.8333, 0.0, 0.5005], ["C", 0.6667, 0.1667, 0.5005], ["C", 0.8333, 0.5, 0.5005], ["C", 0.0, 0.8333, 0.5005], ["C", 0.0, 0.3333, 0.5005], ["Si", 0.1667, 0.6667, 0.457], ["Si", 0.3333, 0.0, 0.457], ["Si", 0.1667, 0.1667, 0.457], ["Si", 0.3333, 0.5, 0.457], ["Si", 0.5, 0.8333, 0.457], ["Si", 0.5, 0.3333, 0.457], ["Si", 0.6667, 0.6667, 0.457], ["Si", 0.8333, 0.0, 0.457], ["Si", 0.6667, 0.1667, 0.457], ["Si", 0.8333, 0.5, 0.457], ["Si", 0.0, 0.8333, 0.457], ["Si", 0.0, 0.3333, 0.457], ["C", 1.0, 0.5, 0.4427], ["C", 0.1667, 0.8333, 0.4427], ["C", 0.0, 0.0, 0.4427], ["C", 0.1667, 0.3333, 0.4427], ["C", 0.3333, 0.6667, 0.4427], ["C", 0.3333, 0.1667, 0.4427], ["C", 0.5, 0.5, 0.4427], ["C", 0.6667, 0.8333, 0.4427], ["C", 0.5, 1.0, 0.4427], ["C", 0.6667, 0.3333, 0.4427], ["C", 0.8333, 0.6667, 0.4427], ["C", 0.8333, 0.1667, 0.4427], ["Si", 1.0, 0.5, 0.3991], ["Si", 0.1667, 0.8333, 0.3991], ["Si", 0.0, 0.0, 0.3991], ["Si", 0.1667, 0.3333, 0.3991], ["Si", 0.3333, 0.6667, 0.3991], ["Si", 0.3333, 0.1667, 0.3991], ["Si", 0.5, 0.5, 0.3991], ["Si", 0.6667, 0.8333, 0.3991], ["Si", 0.5, 1.0, 0.3991], ["Si", 0.6667, 0.3333, 0.3991], ["Si", 0.8333, 0.6667, 0.3991], ["Si", 0.8333, 0.1667, 0.3991], ["C", 0.1667, 0.6667, 0.3846], ["C", 0.3333, 0.0, 0.3846], ["C", 0.1667, 0.1667, 0.3846], ["C", 0.3333, 0.5, 0.3846], ["C", 0.5, 0.8333, 0.3846], ["C", 0.5, 0.3333, 0.3846], ["C", 0.6667, 0.6667, 0.3846], ["C", 0.8333, 0.0, 0.3846], ["C", 0.6667, 0.1667, 0.3846], ["C", 0.8333, 0.5, 0.3846], ["C", 0.0, 0.8333, 0.3846], ["C", 0.0, 0.3333, 0.3846], ["H", 0.1667, 0.6667, 0.3599], ["H", 0.3333, 0.0, 0.3599], ["H", 0.1667, 0.1667, 0.3599], ["H", 0.3333, 0.5, 0.3599], ["H", 0.5, 0.8333, 0.3599], ["H", 0.5, 0.3333, 0.3599], ["H", 0.6667, 0.6667, 0.3599], ["H", 0.8333, 0.0, 0.3599], ["H", 0.6667, 0.1667, 0.3599], ["H", 0.8333, 0.5, 0.3599], ["H", 0.0, 0.8333, 0.3599], ["H", 0.0, 0.3333, 0.3599], ["Si", 0.0021, 0.4981, 0.0004], ["Si", 0.1683, 0.8317, 0.9986], ["Si", 0.0077, 0.0043, 1.0], ["Si", 0.1744, 0.3373, 0.0018], ["Si", 0.338, 0.6697, 0.0006], ["Si", 0.3386, 0.1707, 0.9999], ["Si", 0.5073, 0.5006, 0.0001], ["Si", 0.6677, 0.8337, 0.9999], ["Si", 0.5058, 0.0031, 0.9993], ["Si", 0.6708, 0.3354, 0.9986], ["Si", 0.843, 0.6747, 0.9972], ["Si", 0.8436, 0.1695, 0.9983], ["C", 0.1695, 0.6673, 0.0146], ["C", 0.3358, 0.0003, 0.0133], ["C", 0.1715, 0.1692, 0.0154], ["C", 0.3414, 0.5044, 0.0147], ["C", 0.5033, 0.8358, 0.0151], ["C", 0.505, 0.3348, 0.0152], ["C", 0.6726, 0.6691, 0.0139], ["C", 0.8368, 0.0001, 0.0137], ["C", 0.6742, 0.1696, 0.0133], ["C", 0.8369, 0.5038, 0.0133], ["C", 0.006, 0.8369, 0.0142], ["C", 0.0049, 0.3342, 0.0153], ["Si", 0.167, 0.667, 0.0578], ["Si", 0.3334, 0.9998, 0.0572], ["Si", 0.1674, 0.1668, 0.0581], ["Si", 0.335, 0.5009, 0.058], ["Si", 0.5006, 0.8338, 0.058], ["Si", 0.501, 0.3336, 0.0579], ["Si", 0.668, 0.667, 0.0574], ["Si", 0.8337, 1.0, 0.0574], ["Si", 0.6682, 0.1674, 0.0571], ["Si", 0.8335, 0.5008, 0.057], ["Si", 0.0009, 0.8336, 0.0575], ["Si", 0.0002, 0.3331, 0.058], ["C", 0.1667, 0.5, 0.0723], ["C", 0.3333, 0.8333, 0.0723], ["C", 0.1667, 1.0, 0.0723], ["C", 0.3333, 0.3333, 0.0723], ["C", 0.5, 0.6667, 0.0723], ["C", 0.5, 0.1667, 0.0723], ["C", 0.6667, 0.5, 0.0723], ["C", 0.8333, 0.8333, 0.0723], ["C", 0.6667, 1.0, 0.0723], ["C", 0.8333, 0.3333, 0.0723], ["C", 0.0, 0.6667, 0.0723], ["C", 0.0, 0.1667, 0.0723], ["Si", 0.1667, 0.5, 0.1159], ["Si", 0.3333, 0.8333, 0.1159], ["Si", 0.1667, 1.0, 0.1159], ["Si", 0.3333, 0.3333, 0.1159], ["Si", 0.5, 0.6667, 0.1159], ["Si", 0.5, 0.1667, 0.1159], ["Si", 0.6667, 0.5, 0.1159], ["Si", 0.8333, 0.8333, 0.1159], ["Si", 0.6667, 1.0, 0.1159], ["Si", 0.8333, 0.3333, 0.1159], ["Si", 0.0, 0.6667, 0.1159], ["Si", 0.0, 0.1667, 0.1159], ["C", 0.1667, 0.6667, 0.1305], ["C", 0.3333, 0.0, 0.1305], ["C", 0.1667, 0.1667, 0.1305], ["C", 0.3333, 0.5, 0.1305], ["C", 0.5, 0.8333, 0.1305], ["C", 0.5, 0.3333, 0.1305], ["C", 0.6667, 0.6667, 0.1305], ["C", 0.8333, 0.0, 0.1305], ["C", 0.6667, 0.1667, 0.1305], ["C", 0.8333, 0.5, 0.1305], ["C", 0.0, 0.8333, 0.1305], ["C", 0.0, 0.3333, 0.1305], ["Si", 0.1667, 0.6667, 0.1739], ["Si", 0.3333, 0.0, 0.1739], ["Si", 0.1667, 0.1667, 0.1739], ["Si", 0.3333, 0.5, 0.1739], ["Si", 0.5, 0.8333, 0.1739], ["Si", 0.5, 0.3333, 0.1739], ["Si", 0.6667, 0.6667, 0.1739], ["Si", 0.8333, 0.0, 0.1739], ["Si", 0.6667, 0.1667, 0.1739], ["Si", 0.8333, 0.5, 0.1739], ["Si", 0.0, 0.8333, 0.1739], ["Si", 0.0, 0.3333, 0.1739], ["C", 1.0, 0.5, 0.1883], ["C", 0.1667, 0.8333, 0.1883], ["C", 0.0, 0.0, 0.1883], ["C", 0.1667, 0.3333, 0.1883], ["C", 0.3333, 0.6667, 0.1883], ["C", 0.3333, 0.1667, 0.1883], ["C", 0.5, 0.5, 0.1883], ["C", 0.6667, 0.8333, 0.1883], ["C", 0.5, 1.0, 0.1883], ["C", 0.6667, 0.3333, 0.1883], ["C", 0.8333, 0.6667, 0.1883], ["C", 0.8333, 0.1667, 0.1883], ["Si", 1.0, 0.5, 0.2319], ["Si", 0.1667, 0.8333, 0.2319], ["Si", 0.0, 0.0, 0.2319], ["Si", 0.1667, 0.3333, 0.2319], ["Si", 0.3333, 0.6667, 0.2319], ["Si", 0.3333, 0.1667, 0.2319], ["Si", 0.5, 0.5, 0.2319], ["Si", 0.6667, 0.8333, 0.2319], ["Si", 0.5, 1.0, 0.2319], ["Si", 0.6667, 0.3333, 0.2319], ["Si", 0.8333, 0.6667, 0.2319], ["Si", 0.8333, 0.1667, 0.2319], ["C", 0.1667, 0.6667, 0.2464], ["C", 0.3333, 0.0, 0.2464], ["C", 0.1667, 0.1667, 0.2464], ["C", 0.3333, 0.5, 0.2464], ["C", 0.5, 0.8333, 0.2464], ["C", 0.5, 0.3333, 0.2464], ["C", 0.6667, 0.6667, 0.2464], ["C", 0.8333, 0.0, 0.2464], ["C", 0.6667, 0.1667, 0.2464], ["C", 0.8333, 0.5, 0.2464], ["C", 0.0, 0.8333, 0.2464], ["C", 0.0, 0.3333, 0.2464], ["H", 0.1667, 0.6667, 0.2711], ["H", 0.3333, 0.0, 0.2711], ["H", 0.1667, 0.1667, 0.2711], ["H", 0.3333, 0.5, 0.2711], ["H", 0.5, 0.8333, 0.2711], ["H", 0.5, 0.3333, 0.2711], ["H", 0.6667, 0.6667, 0.2711], ["H", 0.8333, 0.0, 0.2711], ["H", 0.6667, 0.1667, 0.2711], ["H", 0.8333, 0.5, 0.2711], ["H", 0.0, 0.8333, 0.2711], ["H", 0.0, 0.3333, 0.2711], ["O", 0.8547, 0.7223, 0.8518], ["Sn", 0.4285, 0.6573, 0.8172], ["Hf", 0.6692, 0.668, 0.9338], ["Hf", 0.123, 0.1725, 0.7024], ["O", 0.3156, 0.6438, 0.8561], ["Hf", 0.0072, 0.8402, 0.8187], ["O", 0.3495, 0.186, 0.963], ["O", 0.2225, 0.539, 0.7951], ["O", 0.3201, 0.3193, 0.7261], ["O", 0.8195, 0.8145, 0.7928], ["O", 0.634, 0.9865, 0.8955], ["O", 0.5048, 0.1406, 0.7897], ["O", 0.7494, 0.0796, 0.7849], ["O", 0.813, 0.1587, 0.6671], ["Sn", 0.0466, 0.2544, 0.9336], ["O", 0.0274, 0.6022, 0.8953], ["O", 0.6775, 0.8379, 0.6689], ["O", 0.3218, 0.603, 0.7326], ["O", 0.8319, 0.6807, 0.6713], ["Hf", 0.7077, 0.5263, 0.8581], ["O", 0.1238, 0.0455, 0.8392], ["O", 0.3944, 0.9665, 0.8497], ["O", 0.5, 0.6743, 0.9111], ["O", 0.6326, 0.5119, 0.9036], ["Hf", 0.5661, 0.1267, 0.8751], ["O", 0.3416, 0.3296, 0.9082], ["Hf", 0.5029, 0.3663, 0.7029], ["Hf", 0.9273, 0.4004, 0.8766], ["O", 0.426, 0.1393, 0.9052], ["O", 0.4749, 0.5569, 0.7807], ["O", 0.8688, 0.1722, 0.9613], ["O", 0.1509, 0.8112, 0.9605], ["Hf", 0.3189, 0.9966, 0.6964], ["O", 0.8251, 0.8472, 0.9091], ["O", 0.6597, 0.3406, 0.6694], ["O", 0.8214, 0.315, 0.7215], ["Hf", 0.0828, 0.2155, 0.8245], ["Hf", 0.4802, 0.8119, 0.7413], ["O", 0.6462, 0.821, 0.9622], ["N", 0.3171, 0.8008, 0.9104], ["O", 0.3181, 0.1742, 0.6693], ["Sn", 0.7095, 0.9127, 0.8123], ["O", 0.4291, 0.8228, 0.7859], ["Hf", 0.5022, 0.3138, 0.933], ["Hf", 0.0346, 0.5372, 0.8081], ["O", 0.4942, 0.1771, 0.7138], ["N", 0.6787, 0.4927, 0.729], ["Hf", 0.7036, 0.2738, 0.8038], ["O", 0.3364, 0.679, 0.9628], ["Hf", 0.2558, 0.1463, 0.8796], ["Sn", 0.0962, 0.8137, 0.747], ["O", 0.4526, 0.2418, 0.8512], ["O", 0.4969, 0.4903, 0.6687], ["Sn", 0.0174, 0.8708, 0.9331], ["Hf", 0.2559, 0.4162, 0.7613], ["Hf", 0.4997, 0.8536, 0.9313], ["O", 0.9477, 0.6584, 0.7836], ["Sn", 0.4537, 0.3725, 0.8166], ["N", 0.1369, 0.7475, 0.8288], ["Hf", 0.1585, 0.5265, 0.6987], ["O", 0.0071, 0.4917, 0.9633], ["O", 0.5215, 0.4993, 0.9622], ["O", 0.1381, 0.919, 0.8945], ["O", 0.2702, 0.2823, 0.7958], ["O", 0.0249, 0.3681, 0.8387], ["O", 0.5105, 0.9966, 0.9623], ["O", 0.4906, 0.0111, 0.6673], ["O", 0.7023, 0.1687, 0.8408], ["O", 0.0266, 0.021, 0.9624], ["O", 0.0571, 0.1109, 0.9041], ["Hf", 0.3494, 0.9505, 0.803], ["O", 0.8769, 0.0392, 0.8422], ["O", 0.0919, 0.3409, 0.7259], ["O", 0.1548, 0.4536, 0.9093], ["N", 0.1736, 0.9408, 0.7837], ["O", 0.3144, 0.6536, 0.669], ["O", 0.6462, 0.7722, 0.7342], ["O", 0.9226, 0.0595, 0.7232], ["O", 0.8617, 0.4712, 0.8387], ["O", 0.7167, 0.3407, 0.8862], ["O", 0.1582, 0.3364, 0.6695], ["O", 0.2317, 0.3122, 0.857], ["O", 0.1785, 0.8462, 0.6674], ["Hf", 0.1585, 0.6258, 0.9337], ["Sn", 0.7347, 0.6155, 0.7689], ["N", 0.5081, 0.5443, 0.8469], ["O", 0.0483, 0.2447, 0.7794], ["O", 0.1615, 0.0106, 0.7184], ["O", 0.0591, 0.6255, 0.7256], ["Hf", 0.881, 0.2009, 0.7504], ["Hf", 0.3601, 0.5063, 0.8839], ["Hf", 0.6678, 0.1621, 0.6959], ["O", 0.659, 0.3319, 0.9615], ["O", 0.9946, 0.0111, 0.6693], ["O", 0.3229, 0.8689, 0.7296], ["N", 0.6617, 0.4532, 0.8047], ["Hf", 0.8071, 0.8537, 0.7041], ["O", 0.899, 0.7605, 0.7306], ["O", 0.8943, 0.2214, 0.8998], ["O", 0.8882, 0.3714, 0.7798], ["Sn", 0.861, 0.5374, 0.7029], ["Sn", 0.2196, 0.7822, 0.8711], ["Sn", 0.8403, 0.0179, 0.8877], ["N", 0.8498, 0.6993, 0.958], ["N", 0.9883, 0.5047, 0.6712], ["O", 0.1931, 0.3509, 0.9648], ["O", 0.6376, 0.0148, 0.7264]]}, "structure_after_r2scan": {"lattice_angstrom": [[9.228, 5.328, 0.0], [-9.228, 5.328, 0.0], [0.0, 0.0, 43.431]], "sites_fractional": [["Si", 0.9944, 0.5007, 0.6325], ["Si", 0.1643, 0.8319, 0.6307], ["Si", 0.997, 0.9993, 0.6311], ["Si", 0.1638, 0.3338, 0.6315], ["Si", 0.3287, 0.6639, 0.6321], ["Si", 0.3289, 0.1674, 0.6309], ["Si", 0.4979, 0.499, 0.6319], ["Si", 0.6664, 0.8331, 0.6318], ["Si", 0.4973, 0.9993, 0.6297], ["Si", 0.6636, 0.3338, 0.631], ["Si", 0.8294, 0.667, 0.6323], ["Si", 0.8305, 0.1649, 0.6304], ["C", 0.1634, 0.6648, 0.6165], ["C", 0.3304, 0.0006, 0.6161], ["C", 0.1628, 0.1664, 0.6167], ["C", 0.331, 0.4987, 0.617], ["C", 0.4971, 0.831, 0.6174], ["C", 0.4966, 0.3317, 0.6166], ["C", 0.6634, 0.6653, 0.6168], ["C", 0.8312, 0.9984, 0.616], ["C", 0.6638, 0.1669, 0.616], ["C", 0.8291, 0.5003, 0.617], ["C", 0.9965, 0.8319, 0.6169], ["C", 0.9975, 0.3333, 0.6169], ["Si", 0.1663, 0.6662, 0.5734], ["Si", 0.3332, 0.0007, 0.573], ["Si", 0.1662, 0.167, 0.5732], ["Si", 0.3333, 0.5001, 0.5736], ["Si", 0.4997, 0.8326, 0.5736], ["Si", 0.4997, 0.3332, 0.5733], ["Si", 0.6664, 0.6666, 0.5736], ["Si", 0.8333, 0.9998, 0.5731], ["Si", 0.6665, 0.1673, 0.573], ["Si", 0.833, 0.5006, 0.5735], ["Si", 0.9993, 0.8331, 0.5735], ["Si", 0.0002, 0.3342, 0.5735], ["C", 0.1667, 0.5, 0.5586], ["C", 0.3333, 0.8333, 0.5586], ["C", 0.1667, 1.0, 0.5586], ["C", 0.3333, 0.3333, 0.5586], ["C", 0.5, 0.6667, 0.5586], ["C", 0.5, 0.1667, 0.5586], ["C", 0.6667, 0.5, 0.5586], ["C", 0.8333, 0.8333, 0.5586], ["C", 0.6667, 1.0, 0.5586], ["C", 0.8333, 0.3333, 0.5586], ["C", 0.0, 0.6667, 0.5586], ["C", 0.0, 0.1667, 0.5586], ["Si", 0.1667, 0.5, 0.515], ["Si", 0.3333, 0.8333, 0.515], ["Si", 0.1667, 1.0, 0.515], ["Si", 0.3333, 0.3333, 0.515], ["Si", 0.5, 0.6667, 0.515], ["Si", 0.5, 0.1667, 0.515], ["Si", 0.6667, 0.5, 0.515], ["Si", 0.8333, 0.8333, 0.515], ["Si", 0.6667, 1.0, 0.515], ["Si", 0.8333, 0.3333, 0.515], ["Si", 0.0, 0.6667, 0.515], ["Si", 0.0, 0.1667, 0.515], ["C", 0.1667, 0.6667, 0.5005], ["C", 0.3333, 0.0, 0.5005], ["C", 0.1667, 0.1667, 0.5005], ["C", 0.3333, 0.5, 0.5005], ["C", 0.5, 0.8333, 0.5005], ["C", 0.5, 0.3333, 0.5005], ["C", 0.6667, 0.6667, 0.5005], ["C", 0.8333, 0.0, 0.5005], ["C", 0.6667, 0.1667, 0.5005], ["C", 0.8333, 0.5, 0.5005], ["C", 0.0, 0.8333, 0.5005], ["C", 0.0, 0.3333, 0.5005], ["Si", 0.1667, 0.6667, 0.457], ["Si", 0.3333, 0.0, 0.457], ["Si", 0.1667, 0.1667, 0.457], ["Si", 0.3333, 0.5, 0.457], ["Si", 0.5, 0.8333, 0.457], ["Si", 0.5, 0.3333, 0.457], ["Si", 0.6667, 0.6667, 0.457], ["Si", 0.8333, 0.0, 0.457], ["Si", 0.6667, 0.1667, 0.457], ["Si", 0.8333, 0.5, 0.457], ["Si", 0.0, 0.8333, 0.457], ["Si", 0.0, 0.3333, 0.457], ["C", 1.0, 0.5, 0.4427], ["C", 0.1667, 0.8333, 0.4427], ["C", 0.0, 0.0, 0.4427], ["C", 0.1667, 0.3333, 0.4427], ["C", 0.3333, 0.6667, 0.4427], ["C", 0.3333, 0.1667, 0.4427], ["C", 0.5, 0.5, 0.4427], ["C", 0.6667, 0.8333, 0.4427], ["C", 0.5, 1.0, 0.4427], ["C", 0.6667, 0.3333, 0.4427], ["C", 0.8333, 0.6667, 0.4427], ["C", 0.8333, 0.1667, 0.4427], ["Si", 1.0, 0.5, 0.3991], ["Si", 0.1667, 0.8333, 0.3991], ["Si", 0.0, 0.0, 0.3991], ["Si", 0.1667, 0.3333, 0.3991], ["Si", 0.3333, 0.6667, 0.3991], ["Si", 0.3333, 0.1667, 0.3991], ["Si", 0.5, 0.5, 0.3991], ["Si", 0.6667, 0.8333, 0.3991], ["Si", 0.5, 1.0, 0.3991], ["Si", 0.6667, 0.3333, 0.3991], ["Si", 0.8333, 0.6667, 0.3991], ["Si", 0.8333, 0.1667, 0.3991], ["C", 0.1667, 0.6667, 0.3846], ["C", 0.3333, 0.0, 0.3846], ["C", 0.1667, 0.1667, 0.3846], ["C", 0.3333, 0.5, 0.3846], ["C", 0.5, 0.8333, 0.3846], ["C", 0.5, 0.3333, 0.3846], ["C", 0.6667, 0.6667, 0.3846], ["C", 0.8333, 0.0, 0.3846], ["C", 0.6667, 0.1667, 0.3846], ["C", 0.8333, 0.5, 0.3846], ["C", 0.0, 0.8333, 0.3846], ["C", 0.0, 0.3333, 0.3846], ["H", 0.1667, 0.6667, 0.3599], ["H", 0.3333, 0.0, 0.3599], ["H", 0.1667, 0.1667, 0.3599], ["H", 0.3333, 0.5, 0.3599], ["H", 0.5, 0.8333, 0.3599], ["H", 0.5, 0.3333, 0.3599], ["H", 0.6667, 0.6667, 0.3599], ["H", 0.8333, 0.0, 0.3599], ["H", 0.6667, 0.1667, 0.3599], ["H", 0.8333, 0.5, 0.3599], ["H", 0.0, 0.8333, 0.3599], ["H", 0.0, 0.3333, 0.3599], ["Si", 0.0017, 0.5014, 0.0001], ["Si", 0.1692, 0.8357, 0.9989], ["Si", 0.0049, 0.0029, 0.9996], ["Si", 0.1712, 0.3382, 0.001], ["Si", 0.3358, 0.6674, 0.0015], ["Si", 0.3376, 0.1682, 0.0003], ["Si", 0.5043, 0.496, 0.0002], ["Si", 0.6652, 0.8299, 0.9993], ["Si", 0.504, 0.0001, 0.9991], ["Si", 0.6693, 0.3327, 0.9989], ["Si", 0.8406, 0.6718, 0.9974], ["Si", 0.8424, 0.1687, 0.9981], ["C", 0.1681, 0.668, 0.0146], ["C", 0.3361, 0.9998, 0.0141], ["C", 0.1688, 0.1687, 0.0145], ["C", 0.3386, 0.5011, 0.0148], ["C", 0.5021, 0.8332, 0.0151], ["C", 0.5031, 0.3317, 0.0155], ["C", 0.6694, 0.6656, 0.0139], ["C", 0.834, 0.9974, 0.0133], ["C", 0.6722, 0.1664, 0.0132], ["C", 0.8343, 0.5011, 0.0135], ["C", 0.0031, 0.8359, 0.0142], ["C", 0.0024, 0.3347, 0.015], ["Si", 0.1671, 0.6675, 0.0578], ["Si", 0.3341, 0.0, 0.0574], ["Si", 0.1672, 0.1671, 0.0578], ["Si", 0.3347, 0.5003, 0.058], ["Si", 0.5008, 0.8338, 0.058], ["Si", 0.501, 0.3334, 0.0581], ["Si", 0.6679, 0.6668, 0.0574], ["Si", 0.8334, 0.9996, 0.0572], ["Si", 0.6682, 0.1671, 0.057], ["Si", 0.8334, 0.5007, 0.0572], ["Si", 0.0006, 0.8339, 0.0575], ["Si", 0.0002, 0.3338, 0.0579], ["C", 0.1667, 0.5, 0.0723], ["C", 0.3333, 0.8333, 0.0723], ["C", 0.1667, 1.0, 0.0723], ["C", 0.3333, 0.3333, 0.0723], ["C", 0.5, 0.6667, 0.0723], ["C", 0.5, 0.1667, 0.0723], ["C", 0.6667, 0.5, 0.0723], ["C", 0.8333, 0.8333, 0.0723], ["C", 0.6667, 1.0, 0.0723], ["C", 0.8333, 0.3333, 0.0723], ["C", 0.0, 0.6667, 0.0723], ["C", 0.0, 0.1667, 0.0723], ["Si", 0.1667, 0.5, 0.1159], ["Si", 0.3333, 0.8333, 0.1159], ["Si", 0.1667, 1.0, 0.1159], ["Si", 0.3333, 0.3333, 0.1159], ["Si", 0.5, 0.6667, 0.1159], ["Si", 0.5, 0.1667, 0.1159], ["Si", 0.6667, 0.5, 0.1159], ["Si", 0.8333, 0.8333, 0.1159], ["Si", 0.6667, 1.0, 0.1159], ["Si", 0.8333, 0.3333, 0.1159], ["Si", 0.0, 0.6667, 0.1159], ["Si", 0.0, 0.1667, 0.1159], ["C", 0.1667, 0.6667, 0.1305], ["C", 0.3333, 0.0, 0.1305], ["C", 0.1667, 0.1667, 0.1305], ["C", 0.3333, 0.5, 0.1305], ["C", 0.5, 0.8333, 0.1305], ["C", 0.5, 0.3333, 0.1305], ["C", 0.6667, 0.6667, 0.1305], ["C", 0.8333, 0.0, 0.1305], ["C", 0.6667, 0.1667, 0.1305], ["C", 0.8333, 0.5, 0.1305], ["C", 0.0, 0.8333, 0.1305], ["C", 0.0, 0.3333, 0.1305], ["Si", 0.1667, 0.6667, 0.1739], ["Si", 0.3333, 0.0, 0.1739], ["Si", 0.1667, 0.1667, 0.1739], ["Si", 0.3333, 0.5, 0.1739], ["Si", 0.5, 0.8333, 0.1739], ["Si", 0.5, 0.3333, 0.1739], ["Si", 0.6667, 0.6667, 0.1739], ["Si", 0.8333, 0.0, 0.1739], ["Si", 0.6667, 0.1667, 0.1739], ["Si", 0.8333, 0.5, 0.1739], ["Si", 0.0, 0.8333, 0.1739], ["Si", 0.0, 0.3333, 0.1739], ["C", 1.0, 0.5, 0.1883], ["C", 0.1667, 0.8333, 0.1883], ["C", 0.0, 0.0, 0.1883], ["C", 0.1667, 0.3333, 0.1883], ["C", 0.3333, 0.6667, 0.1883], ["C", 0.3333, 0.1667, 0.1883], ["C", 0.5, 0.5, 0.1883], ["C", 0.6667, 0.8333, 0.1883], ["C", 0.5, 1.0, 0.1883], ["C", 0.6667, 0.3333, 0.1883], ["C", 0.8333, 0.6667, 0.1883], ["C", 0.8333, 0.1667, 0.1883], ["Si", 1.0, 0.5, 0.2319], ["Si", 0.1667, 0.8333, 0.2319], ["Si", 0.0, 0.0, 0.2319], ["Si", 0.1667, 0.3333, 0.2319], ["Si", 0.3333, 0.6667, 0.2319], ["Si", 0.3333, 0.1667, 0.2319], ["Si", 0.5, 0.5, 0.2319], ["Si", 0.6667, 0.8333, 0.2319], ["Si", 0.5, 1.0, 0.2319], ["Si", 0.6667, 0.3333, 0.2319], ["Si", 0.8333, 0.6667, 0.2319], ["Si", 0.8333, 0.1667, 0.2319], ["C", 0.1667, 0.6667, 0.2464], ["C", 0.3333, 0.0, 0.2464], ["C", 0.1667, 0.1667, 0.2464], ["C", 0.3333, 0.5, 0.2464], ["C", 0.5, 0.8333, 0.2464], ["C", 0.5, 0.3333, 0.2464], ["C", 0.6667, 0.6667, 0.2464], ["C", 0.8333, 0.0, 0.2464], ["C", 0.6667, 0.1667, 0.2464], ["C", 0.8333, 0.5, 0.2464], ["C", 0.0, 0.8333, 0.2464], ["C", 0.0, 0.3333, 0.2464], ["H", 0.1667, 0.6667, 0.2711], ["H", 0.3333, 0.0, 0.2711], ["H", 0.1667, 0.1667, 0.2711], ["H", 0.3333, 0.5, 0.2711], ["H", 0.5, 0.8333, 0.2711], ["H", 0.5, 0.3333, 0.2711], ["H", 0.6667, 0.6667, 0.2711], ["H", 0.8333, 0.0, 0.2711], ["H", 0.6667, 0.1667, 0.2711], ["H", 0.8333, 0.5, 0.2711], ["H", 0.0, 0.8333, 0.2711], ["H", 0.0, 0.3333, 0.2711], ["O", 0.8517, 0.6862, 0.8518], ["Sn", 0.4299, 0.6203, 0.8175], ["Hf", 0.6561, 0.6467, 0.9335], ["Hf", 0.1262, 0.1584, 0.7018], ["O", 0.3176, 0.6079, 0.8566], ["Hf", 0.0005, 0.8043, 0.8186], ["O", 0.3447, 0.1769, 0.9635], ["O", 0.2265, 0.5129, 0.795], ["O", 0.3258, 0.3077, 0.7253], ["O", 0.8133, 0.7818, 0.7921], ["O", 0.6184, 0.9532, 0.8955], ["O", 0.5033, 0.1095, 0.7956], ["O", 0.7528, 0.0627, 0.7865], ["O", 0.8166, 0.1551, 0.6671], ["Sn", 0.0407, 0.2061, 0.9342], ["O", 0.0265, 0.5508, 0.894], ["O", 0.6797, 0.8345, 0.6689], ["O", 0.3241, 0.5846, 0.7326], ["O", 0.8257, 0.6702, 0.6703], ["Hf", 0.7035, 0.4908, 0.8579], ["O", 0.1194, 0.0099, 0.8381], ["O", 0.3925, 0.928, 0.8509], ["O", 0.4802, 0.645, 0.9127], ["O", 0.6046, 0.4837, 0.9027], ["Hf", 0.5553, 0.0967, 0.875], ["O", 0.3262, 0.2855, 0.9087], ["Hf", 0.5087, 0.3601, 0.702], ["Hf", 0.9158, 0.3535, 0.875], ["O", 0.4227, 0.1043, 0.9072], ["O", 0.4837, 0.5294, 0.7797], ["O", 0.8693, 0.1699, 0.9613], ["O", 0.1593, 0.8347, 0.9616], ["Hf", 0.3241, 0.991, 0.6956], ["O", 0.811, 0.816, 0.9075], ["O", 0.6592, 0.3326, 0.6693], ["O", 0.8305, 0.3046, 0.7213], ["Hf", 0.0817, 0.184, 0.8232], ["Hf", 0.483, 0.7969, 0.7389], ["O", 0.641, 0.808, 0.9615], ["N", 0.294, 0.7575, 0.9127], ["O", 0.3189, 0.168, 0.6694], ["Sn", 0.7062, 0.8828, 0.8101], ["O", 0.436, 0.8002, 0.7842], ["Hf", 0.4973, 0.2869, 0.9325], ["Hf", 0.0335, 0.5082, 0.807], ["O", 0.4975, 0.1701, 0.714], ["N", 0.6845, 0.4835, 0.7292], ["Hf", 0.7118, 0.2372, 0.8058], ["O", 0.3339, 0.6657, 0.9639], ["Hf", 0.2438, 0.1044, 0.8795], ["Sn", 0.1074, 0.8008, 0.745], ["O", 0.4421, 0.1994, 0.8528], ["O", 0.4983, 0.4862, 0.669], ["Sn", 0.0147, 0.8501, 0.9335], ["Hf", 0.2569, 0.3917, 0.7606], ["Hf", 0.4862, 0.8338, 0.9323], ["O", 0.9391, 0.6292, 0.7844], ["Sn", 0.4461, 0.3237, 0.8173], ["N", 0.1374, 0.7176, 0.8286], ["Hf", 0.1622, 0.5102, 0.6986], ["O", 0.0061, 0.5038, 0.9629], ["O", 0.5155, 0.4853, 0.9626], ["O", 0.1293, 0.8831, 0.8943], ["O", 0.2696, 0.2529, 0.7946], ["O", 0.0238, 0.3343, 0.8372], ["O", 0.5059, 0.9854, 0.9622], ["O", 0.4942, 0.005, 0.6674], ["O", 0.7173, 0.1481, 0.8451], ["O", 0.019, 0.0159, 0.9611], ["O", 0.0461, 0.0693, 0.9026], ["Hf", 0.3471, 0.9124, 0.8043], ["O", 0.8721, 0.0028, 0.8409], ["O", 0.0927, 0.3215, 0.7261], ["O", 0.1496, 0.398, 0.9061], ["N", 0.1735, 0.9071, 0.7842], ["O", 0.3141, 0.6478, 0.6693], ["O", 0.6497, 0.7632, 0.7326], ["O", 0.9264, 0.04, 0.7229], ["O", 0.8617, 0.4374, 0.8375], ["O", 0.708, 0.3186, 0.8861], ["O", 0.1594, 0.331, 0.6696], ["O", 0.233, 0.2765, 0.8556], ["O", 0.1754, 0.8408, 0.6677], ["Hf", 0.161, 0.5601, 0.9326], ["Sn", 0.7185, 0.5713, 0.7725], ["N", 0.5067, 0.5063, 0.8456], ["O", 0.0487, 0.2184, 0.7785], ["O", 0.1723, 0.0062, 0.7198], ["O", 0.0661, 0.6048, 0.7275], ["Hf", 0.8808, 0.1799, 0.7489], ["Hf", 0.3678, 0.4681, 0.8842], ["Hf", 0.6721, 0.1572, 0.6963], ["O", 0.6572, 0.3247, 0.9618], ["O", 0.9972, 0.002, 0.6689], ["O", 0.3274, 0.8576, 0.7278], ["N", 0.6557, 0.4108, 0.8067], ["Hf", 0.8105, 0.8372, 0.7024], ["O", 0.9203, 0.7477, 0.7246], ["O", 0.884, 0.181, 0.9007], ["O", 0.8875, 0.3456, 0.7793], ["Sn", 0.8716, 0.5403, 0.7035], ["Sn", 0.2119, 0.7372, 0.8716], ["Sn", 0.8244, 0.9831, 0.8859], ["N", 0.8431, 0.6887, 0.9581], ["N", 0.9917, 0.5009, 0.6716], ["O", 0.1775, 0.3555, 0.9634], ["O", 0.6476, 0.0125, 0.7277]]}, "definitions": "The barrier for holes is the channel's valence edge less the insulator's, and that for electrons is the insulator's conduction edge less the channel's. By our own rule, the glass's valence edge passes over one filled level for every 20 anions, which in oxides usually puts it 0.2 to 0.7 eV under the highest, and with nitrogen can put it further. Its conduction edge passes over up to as many empty levels that are spread over fewer than ten atoms.", "run_times": ["r²SCAN and HSE06 on the channel's crystal (8 atoms): 8 s on 16 vCPUs (Intel Xeon).", "melt, quench and vibrations of the glass with PET-MAD, 6 runs (105 atoms): 1,561 to 1,660 s each on 4 vCPUs (AMD EPYC).", "r²SCAN relaxation of the glass in the DFT code, 6 runs (105 atoms): 185 to 897 s each on 16 vCPUs (AMD EPYC).", "levels of the glass in the DFT code, once with HSE06 and twice with dielectric-dependent PBE0, 6 runs (105 atoms): 459 to 906 s each on 16 vCPUs (AMD EPYC, Intel Xeon).", "melt and quench of the insulator on the channel with PET-MAD, 10 runs (275 atoms): 801 to 3,476 s each on 16 vCPUs (AMD EPYC, Intel Xeon).", "r²SCAN relaxation of the stack in the DFT code, 10 runs (371 atoms): 327 to 1,186 s each on 16 vCPUs (AMD EPYC, Intel Xeon)."]}